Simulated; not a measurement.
{"property": "how strain changes a point defect's energies", "host": "fcc Al", "formula": "Al", "defect": "Ir on a site of Al", "symbol": "Ir_Al", "method": "Plane-wave PAW DFT, in a supercell of 108 sites with 8×8×8 k-points, Methfessel–Paxton smearing of 0.2 eV and the defect's own symmetry, at 0 K and without vibrations, dispersion or spin–orbit coupling. It started on that site and was rattled and relaxed, and no other site was searched. PBEsol relaxed the atoms to 0.005 eV/Å without strain, and to 0.01 at each strain of the series. r²SCAN and RPBE each moved the atoms again, without strain. Each method has its own lattice and elastic constants, and its cutoff's middle is 390 eV in PBEsol, 570 eV in r²SCAN and 390 eV in RPBE. Each relaxed cell was searched for lower electronic states of that symmetry. A strained one starts from the unstrained structure and magnetic order, so another form may come lower under strain. Dipoles come from the stress less the perfect supercell's, averaged over the defect's own symmetry.", "known_error": "On about 4×4×4 k-points the main method (PBEsol, or RPBE in Fe, Co and Ni) missed 63 measured volumes of solutes and vacancies in elemental metals by just over 25% of their mean size on average, with every clear sign right, which narrowly fails a mark that was set beforehand. It was worst in iron and for both vacancies that were checked, whose contractions came out about twice the measured ones. No compound was checked. The series' departures from straight lines depend on the k-mesh, and are unsure.", "definitions": "Strain and stress are positive in tension. The conventional cell's a lies along x and its b in the plane of x and y, and tensors are listed as xx, yy, zz, yz, xz and xy. The elastic dipole is minus the formation energy's slope in the strain, with the atoms' chemical potentials fixed. The relaxation volume is that energy's slope in the pressure, where 1 Å³ is 6.24 meV/GPa. It's the crystal's change of volume at a fixed number of sites. An atom's listed neighbours are only its nearest, and may leave out bonds that are over about a tenth longer. Under biaxial strain the crystal is a film on the named plane with a free face, and under uniaxial stress a bar along the named direction with free sides, both by linear elasticity.", "notes": [], "host_crystal": {"space_group": "Fm-3m", "a_b_c_Å": {"PBEsol": [4.015, 4.015, 4.015], "r²SCAN": [3.994, 3.994, 3.994], "RPBE": [4.065, 4.065, 4.065]}, "volume_per_atom_Å3": {"PBEsol": 16.18, "r²SCAN": 15.93, "RPBE": 16.8}, "bulk_modulus_GPa": {"PBEsol": 82, "r²SCAN": 92, "RPBE": 76}, "elastic_constants_in_PBEsol_GPa": {"C11": 118, "C12": 64, "C44": 36}}, "structure_in_PBEsol": {"point_group_within_0.04_Å": "m-3m", "in_words": "One Ir has 12 Al at 2.77 Å, and lies on a site of Al, which in the perfect crystal has 12 neighbours at a mean 2.84 Å.", "nearest_atoms_Å": ["Ir 0.00 0.00 0.00", "Al 1.96 1.96 0.00", "Al 1.96 0.00 1.96", "Al 1.96 0.00 -1.96", "Al -1.96 1.96 0.00", "Al -1.96 -1.96 0.00", "Al 0.00 -1.96 -1.96", "Al -1.96 0.00 1.96", "Al 0.00 1.96 1.96", "Al 0.00 -1.96 1.96", "Al 1.96 -1.96 0.00", "Al -1.96 0.00 -1.96", "Al 0.00 1.96 -1.96"]}, "Bader_charges_and_volumes_in_PBEsol": "Ir -3.50 e and 31.3 Å³", "elastic_dipole_eV": {"PBEsol": [-5.2, -5.2, -5.2, 0.0, 0.0, 0.0], "r²SCAN": [-4.5, -4.5, -4.5, 0.0, 0.0, 0.0], "RPBE": [-4.9, -4.9, -4.9, 0.0, 0.0, 0.0]}, "relaxation_volume_Å3": {"PBEsol": -10.1, "r²SCAN": -7.8, "RPBE": -10.4}, "slopes_of_the_formation_energy": {"meV_per_%_of_biaxial_strain": {"(1 1 1)": {"PBEsol": 58, "r²SCAN": 53, "RPBE": 53}}, "meV_per_%_of_strain_under_uniaxial_stress": {"[1 0 0]": {"PBEsol": 15, "r²SCAN": 15, "RPBE": 14}}}, "agreement_of_the_methods": "Each of the defect's volumes and slopes has 3 methods. Of the 3 that aren't close to zero, they agree on every sign, and their range is a median 8% of the largest size.", "series_in_PBEsol": {"hydrostatic_pressure": {"volume_change_%": [-1.5, 0.0, 1.5], "pressure_GPa": [1.28, 0.0, -1.19], "defect": {"change_in_formation_energy_meV": [-76, 0, 78], "mean_distance_from_Ir_to_its_12_nearest_Al_Å": [2.758, 2.768, 2.777]}}, "biaxial_strain_on_(1 1 1)": {"strain_%": [-2.0, -1.0, 0.0, 1.0, 2.0], "stress_GPa": [-3.16, -1.48, 0.0, 1.28, 2.36], "volume_change_per_unit_strain": 1.12, "defect": {"change_in_formation_energy_meV": [-94, -52, 0, 62, 116], "mean_distance_from_Ir_to_its_12_nearest_Al_Å": [2.753, 2.762, 2.768, 2.774, 2.783]}}, "uniaxial_stress_along_[1 0 0]": {"strain_%": [-1.0, 0.0, 1.0], "stress_GPa": [-0.74, 0.0, 0.73], "volume_change_per_unit_strain": 0.3, "defect": {"change_in_formation_energy_meV": [-10, 0, 22], "mean_distance_from_Ir_to_its_12_nearest_Al_Å": [2.766, 2.768, 2.769]}}}, "run_times": ["PBEsol relaxation, in the DFT code (108 atoms): 49 s on 16 vCPUs (Intel Xeon).", "PBEsol relaxation and search for lower states of the perfect supercell, in the DFT code (108 atoms): 41 s on 16 vCPUs (AMD EPYC).", "PBEsol relaxation and search for lower states, in the DFT code (108 atoms): 237 s on 16 vCPUs (Intel Xeon).", "PBEsol relaxations and searches for lower states under strain of the perfect supercell, in the DFT code, 3 runs (108 atoms): 75 to 304 s each on 16 vCPUs (AMD EPYC).", "PBEsol relaxations and searches for lower states under strain, in the DFT code, 3 runs (108 atoms): 664 to 1,570 s each on 16 vCPUs (Intel Xeon).", "r²SCAN relaxation and search for lower states of the perfect supercell, in the DFT code (108 atoms): 106 s on 16 vCPUs (AMD EPYC).", "r²SCAN relaxation and search for lower states, in the DFT code (108 atoms): 714 s on 16 vCPUs (Intel Xeon).", "RPBE relaxation and search for lower states of the perfect supercell, in the DFT code (108 atoms): 39 s on 16 vCPUs (AMD EPYC).", "RPBE relaxation and search for lower states, in the DFT code (108 atoms): 102 s on 16 vCPUs (Intel Xeon)."]}